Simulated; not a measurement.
{"formula": "CuAu12Zn3", "space_group": "P4/mmm", "property": "optical response and colour of a metal", "method": {"name": "r²SCAN", "program": "dft", "known_error": "In our tests on 21 metals, its reflectance near 633 nm missed the measured one by 4 percentage points in the median, but by 19 to 28 in copper, TiN and AuAl₂, and in an earlier test by 38 in VN."}, "notes": ["The spectrum is that of independent particles, without local fields or spin–orbit coupling. The free electrons' damping isn't calculated, but taken as 0.1 eV. The transitions between bands are smeared by 0.1 eV, and their lifetimes, which would smooth peaks and dips, are left out.", "A reflectance is a flat surface's at normal incidence, and the colour is that of its mirror reflection in daylight. They and ε are means over polarisations. The film is free-standing and has that mean ε, and the sunlight is AM1.5G. The sphere is far smaller than the wavelength, and a value for a range is a mean over photon energy. The dip is the lowest clear local minimum from 390 to 750 nm, and its place is only rough.", "r²SCAN puts the filled d bands of Au too high, so any transitions from them begin too low, in a true metal by some tenths of an eV.", "The lowest plasmon is taken as the first energy at which ε₁ rises through zero with an ε₂ under 2, or under 5 if that zero is sharp."], "values": {"unscreened_plasma_energy_of_free_electrons_eV": 7.44, "least_unscreened_plasma_energy_over_polarisations_eV": 7.31, "polarisation_of_plasmon_and_onset": "none, as they are those of the mean ε", "lowest_plasmon_eV": null, "interband_onset_eV": null, "reflectance_percent": {"450 nm": 50, "550 nm": 50, "633 nm": 85, "650 nm": 86}, "permittivity_at_633_nm": {"ε1": -12, "ε2": 3.9}, "dip_in_reflectance": {"wavelength_nm": 520, "reflectance_percent": 41}, "interband_ε2": {"0.5 eV": 142, "0.75 eV": 38, "1 eV": 16, "1.25 eV": 8.5, "1.5 eV": 5.8, "2 eV": 3.1, "3 eV": 9.8, "5 eV": 4.7}, "plasmonic_quality_−ε1/ε2_at_633_nm": 3.1, "colour_CIELAB": {"L*": 81, "a*": 22, "b*": 9, "C*": 24}, "sunlight_absorbed_by_an_opaque_piece_percent": 22, "daylight_through_a_10_nm_film_percent": 53, "width_of_hyperbolic_range_eV": 0.0, "absorption_of_a_small_sphere_in_water_um2_per_um3": {"400 to 700 nm": 26, "700 to 1350 nm": 1.4}, "mean_interband_ε2_from_800_to_2500_nm": 31}, "structure": {"cell": {"a": 4.048, "c": 16.131}, "sites": [["Cu", "1a", 0, 0, 0], ["Au", "1c", 0.5, 0.5, 0], ["Au", "1d", 0.5, 0.5, 0.5], ["Au", "2h", 0.5, 0.5, 0.2486], ["Au", "4i", 0, 0.5, 0.123], ["Au", "4i", 0, 0.5, 0.3741], ["Zn", "1b", 0, 0, 0.5], ["Zn", "2g", 0, 0, 0.2469]], "relaxed_in": "r²SCAN", "starting_structure": "a calculated one from the Alexandria database"}, "ground_state": {"method": "r²SCAN", "program": "dft", "energy_above_hull_meV_per_atom": 22, "magnetic_order": "none"}, "notes_on_the_results": {"notes": ["The free electrons' plasma energy is 7.44 eV (7.5 across c and 7.3 along c). The mean ε₁ first rises through zero at 5.64 eV, but with an ε₂ of 4.4 that is too damped to count as a plasmon. With such a loss a zero counts only if its width is under a fifth of its energy, and this one's width is more than that energy. The mean ε has no plasmon up to 23 eV.", "Up to 8 eV, the mean ε₂ of the transitions between bands has a local peak of 11 at 2.7 eV. It is already over 1 at 0.3 eV, the lowest energy that is looked at, so no onset is given.", "Between 0.5 and 5 eV, a small sphere of it in water absorbs with its most prominent peak at 2.22 eV, where its cross-section for each volume is 52 μm² per μm³ and ε is −4.0 + 4.4i for the polarisation that absorbs most. By 5 eV that cross-section has risen further, to 82. The sphere's plasmon needs ε₁ near −3.5 and a small ε₂."]}, "run_times": {"this_property": ["r²SCAN single point with independent-particle optics (16 atoms, 256 k-points, 128-point k-mesh for the optics, 227 bands, k·p interpolation between the k-points): 6.2 min on 4 vCPUs (Intel Xeon)."]}}